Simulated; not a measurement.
{"film": "amorphous In₂O₃", "defect": "one added H", "method": "Plane-wave PAW DFT in VASP 6.6.1, with the potentials In_d, Ga_d_GW, Zn, O and H, at 450 eV, in a periodic amorphous cell of about 72 metal atoms, made self-consistent at the one k-point (¼, ¼, ¼). Each run begins with a rough one in PBEsol, which in a charged cell gives a BRMIX warning, as it starts from neutral atoms. Every run is a single point at a structure that r²SCAN relaxed in our DFT code, in a cell that a learned potential had quenched. A defect's structure is a minimum from a search about one site. It needn't be the lowest there, nor its charge the stable one. The cell has one defect for about 100 O, and a uniform background cancels any charge. Its O are matched to the perfect film's by the least movement, which also names any vacant site, and a distance from the defect is from the nearest of that site and its H. r²SCAN and LAK are meta-GGAs, and HSE06 is a screened hybrid. A shift is a core electron's binding energy, as XPS sees it, less its element's mean in the perfect cell. An initial-state shift has no hole, and is that of the depth of r²SCAN's 1s level, for the metals too. A shift with the hole comes from the cost in total energy of taking an electron from one atom's O 1s, In 3d, Ga 2p or Zn 2p shell and out of the cell, while the valence electrons relax, without spin, and the atoms and the other core electrons are held. That cost less the 1s level's depth is set against its mean over eight O, or two atoms of that metal, drawn at random from the perfect cell, and the difference is added to the initial-state shift. A defect's cell is aligned with the perfect one on the levels of the half of the atoms that lie furthest from the defect. The atoms described are any hydroxyl's O, the nearest metal to any H on metal and, where electrons are trapped, the nearby metal or pair of metals whose spheres gain most s electrons in r²SCAN. Beside an H, those must also match the metals that hold the electrons in our DFT code. If that leaves no O or no metal, the most changed one is added, which is that within 4 Å whose 1s level the defect moves most, up or down. In, Ga and Zn count as bonded to O within 2.65, 2.35 and 2.5 Å, and to H within 2.45, 2.2 and 2.25, and H to O within 1.3.", "film's_making": "The film is modelled by 7 cubic, periodic and stoichiometric cells of 180 atoms, with no surface and no hydrogen of their own. A learned potential cooled each from a melt, at 30 K/ps from 1,900 to 700 K, at no pressure. Most compositions were cooled more slowly, but those like this one then tend to crystallise. 5 more of this film's cells were dropped for beginning to crystallise. r²SCAN relaxed the cells to zero pressure, though a cube keeps a shear stress of about 1 GPa, and aged them: it put a vacancy (neutral, and +2) or a proton at each O, or a hydride beside each metal atom, relaxed, undid that and relaxed again, and kept any form that was over 0.04 eV lower with no O–O or metal–metal bond. A wider search can still find lower ones. A sputtered or ALD film isn't made so, and its structure may differ.", "known_errors": "An initial-state shift can have the wrong sign beside a defect: in our first 450 or so defects, r²SCAN's hole added 0.4 to 1.0 eV at a hydroxyl, and took 0.3 to 1.0 eV from a metal with trapped electrons, 0.2 ± 0.1 from a hydride's metal and 0.1 ± 0.2 from an O beside a vacancy. Beside a charged defect that was alone, with no free carriers, the shifts would be roughly 0.2 eV higher for each positive charge and lower for each negative one, which can be 100% of them, and that isn't added. The few drawn atoms leave the zero of the shifts with a hole unsure by about 0.04 eV, or 8% of a shift of 0.5 eV. In five defects' cells, a cutoff of 600 eV or four k-points moved r²SCAN's shifts by at most 0.01 eV, or 2% of their mean size. Between gases, such shifts were within about 5% of those of PySCF with all electrons, though each metal had only two or three gases. No larger cell was tried, and no second code has repeated a film.", "lab_check": "Against hydroxyls' measured O 1s shifts in eight crystalline hydroxides and oxyhydroxides, r²SCAN's were 14% (0.16 eV) off on average, mostly too small, which passes our bar of 25%. LAK's and HSE06's were 12% off. In amorphous InGaZnO₄, ZnGa₂O₄ and ZnAl₂O₄, seven separations of O 1s from a metal's line, less the same in that metal's own oxide, were 92% (0.23 eV) off in r²SCAN, which misses that bar, though the sources themselves scatter by 0.1 to 0.3 eV. The shifts of metal–metal bonds in GaSe and InSe had the right sign and were 33% too small, but are too few for a test. No shift at a vacancy or a hydride was checked.", "series": "XPS shifts: added H atoms in amorphous In₂O₃", "cell": {"name": "cell 3, site 75", "atoms_with_no_defect": "In72 O108", "side_Å": 13.46, "film's_density_g/cm³": 6.77}, "charge": "−1", "hydrogen_is": "H on metal", "atoms_within_4_Å_of_the_defect_or_described_below,_by_their_numbers_in_this_cell,_xyz_in_Å": "H 180: 0.00 0.00 0.00; In 34: 0.94 -0.89 -1.15; In 0: 0.59 0.89 1.69; O 98: -1.34 1.65 0.93; O 116: -2.29 -1.39 0.63; O 84: -0.82 -0.39 2.74; O 127: 1.94 2.15 0.50; O 75: 0.23 -2.89 -0.60; O 174: -0.65 -1.31 -2.61; In 50: -2.30 -1.40 -1.39; In 57: -1.96 2.07 -1.12; In 11: -0.83 -2.58 1.49; O 109: 2.06 -0.45 2.38; O 164: 2.80 -1.56 -0.39; O 158: -0.10 2.78 -1.72; O 132: 2.11 0.10 -2.58; In 59: -2.77 0.29 1.99; O 89: -3.09 0.46 -1.75; O 149: 1.12 -3.22 1.89", "about_this_form": ["This form came from a search for H on metal, which usually isn't the lowest at this charge: in r²SCAN a hydroxyl beside a metal–metal bond is often lower.", "The film doesn't go back once this defect is undone, so its changes include a lasting rearrangement."], "atoms": [{"line": "O 1s of atom 98", "is": "the most changed O within 4 Å", "neighbours_(and_how_many_O_each_metal_has)": "In at 2.18 Å (5 O), In at 2.19 Å (5 O), In at 2.21 Å (5 O), In at 2.24 Å (6 O)", "from_the_defect_Å": 2.32, "in_the_perfect_film": "In at 2.08 Å (5 O), In at 2.15 Å (5 O), In at 2.22 Å (5 O)", "moved_from_there_Å": 1.75, "initial-state_shift_in_r²SCAN_eV": -0.05, "of_which_the_change_from_the_perfect_film_eV": -0.28, "shift_with_the_hole_eV": {"r²SCAN": -0.19, "LAK": -0.22, "HSE06": -0.19}}, {"line": "In 3d of atom 34", "is": "the nearest metal to an H on metal", "neighbours": "O at 2.09, 2.12, 2.20 and 2.20 Å; H at 1.73 Å; nearest metal In at 3.07 Å", "from_the_defect_Å": 1.73, "in_the_perfect_film": "O at 2.08, 2.09, 2.14, 2.20 and 2.23 Å; nearest metal In at 3.09 Å", "moved_from_there_Å": 0.2, "initial-state_shift_in_r²SCAN_eV": 0.32, "of_which_the_change_from_the_perfect_film_eV": 0.02, "shift_with_the_hole_eV": {"r²SCAN": 0.23, "LAK": 0.2, "HSE06": 0.22}}], "other_atoms_within_4_Å": {"columns": "the atom (and its neighbours), its distance from the defect in Å, its initial-state shift in r²SCAN, and the change in that from the perfect film, in eV", "rows": ["In 0 (5 O and 1 H, was 5 O) 2.00 0.15 0.00", "O 116 (In3) 2.75 -0.06 -0.20", "O 84 (In4, was In3) 2.89 -0.17 -0.10", "O 127 (In3) 2.94 -0.02 0.01", "O 75 (In4) 2.96 0.06 -0.16", "O 174 (In4) 3.00 0.16 0.08", "In 50 (4 O) 3.03 0.28 -0.05", "In 57 (5 O) 3.07 0.04 0.00", "In 11 (6 O, was 5 O) 3.10 0.08 0.12", "O 109 (In3) 3.18 -0.80 -0.13", "O 164 (In4) 3.23 0.31 -0.16", "O 158 (In3) 3.27 -0.38 0.10", "O 132 (In4) 3.33 -0.11 0.09", "In 59 (6 O, was 5 O) 3.42 -0.38 -0.37", "O 89 (In3) 3.58 0.12 0.14", "O 149 (In3) 3.90 -0.16 0.04"]}, "initial-state_shifts_in_r²SCAN_of_the_cell's_108_O": {"mean_change_from_the_perfect_film_of_the_12_within_4_Å_eV": -0.05, "greatest_eV": {"here": 0.74, "at_the_same_sites_in_the_perfect_film": 0.77}, "number_over_+0.8_eV": {"here": 0, "at_the_same_sites_in_the_perfect_film": 0}}, "rough_addition_to_the_shifts_beside_the_defect_if_it_were_alone,_with_no_background_or_free_carriers,_as_a_point_charge_in_the_film's_calculated_static_permittivity_eV": -0.16, "mean_seconds_for_one_hole_on_16_vCPUs,_with_the_last_two_starting_from_r²SCAN's_orbitals": {"the start in PBEsol": 246, "r²SCAN": 307, "LAK": 476, "HSE06": 1968}, "run_times": ["r²SCAN ground state, with core levels and field gradients, in VASP, 2 runs (180 to 181 atoms): 427 to 461 s each on 16 vCPUs (AMD EPYC, Intel Xeon).", "single points with a core hole in r²SCAN, then LAK, then HSE06, in VASP, 2 runs (181 atoms): 2,773 to 3,223 s each on 16 vCPUs (Intel Xeon).", "LAK ground state, with core levels and field gradients, in VASP (181 atoms): 783 s on 16 vCPUs (AMD EPYC).", "HSE06 ground state, with core levels and field gradients, in VASP (181 atoms): 1,911 s on 16 vCPUs (Intel Xeon)."]}